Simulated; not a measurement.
{"formula": "Na2NiVF7", "space_group": "Imma", "property": "orbital make-up of the electronic states", "method": {"name": "r²SCAN+U (U = 2.4 eV on Ni and 1 eV on V), with Löwdin's projections of the states", "program": "our DFT code", "known_error": "In our tests on eleven compounds of Cr to Ni, VASP's U, which acts on other orbitals than our DFT code's, gave the d states 1 to 9 points more of the valence edge, in one made the lowest empty state another band's, and moved the d states' centre up by up to 0.4 eV and the anion's p down by up to 0.6 in the five where those were compared, while another choice of orbitals often changes a share by 10 to 60% of itself."}, "notes": ["Our DFT code projects the states on free atoms' orbitals, made orthogonal by Löwdin's method, and our own script averages over energy, so counts and shares are approximate.", "A shell's centre is the mean energy of the middle 80% of its filled states, over all its element's atoms, and its marks are the means around their 10% and 90% points. Its count includes its share of the bonds, so a formally empty shell has one too.", "What a shell has below the lowest energy that is counted, as in the 2s bands of N, O and F, is left out, so its count can be short.", "Energies are from the valence-band top, and states are counted down to −12 eV. A shell may have gaps between its marks, so its centre is a mean and needn't be a level. Weight in a distant band can pull a mark far out, and the centre too.", "The U lowers the filled states of the shell that it acts on and raises the empty ones, so these figures depend on its size.", "The shares of the highest filled and the lowest empty state are means over any states that are degenerate with them. Those within 0.3 eV can differ, since a flatter band nearby can outweigh that state.", "The rest of the states lies in shells that aren't named, such as most elements' outer s, or in no orbital, as between the atoms. Most metals' empty p shells aren't projected on, so their neighbours' counts and shares take in part of that weight.", "The remaining notes are on the crystal's structure and ground state.", "In our tests on five chlorides and bromides, the gap in r²SCAN with a U was up to 1.5 eV too narrow. We have tested no fluoride, whose gap may be several eV too narrow.", "r²SCAN+U can choose the wrong magnetic order, or give one to a crystal that really has none."], "caution": "The crystal's structure or ground state is in some doubt; see the notes after the results.", "values": {"filled_shells": {"Ni 3d": {"electrons_per_atom": 8.1, "centre_eV": -2.99, "lower_mark_eV": -6.3, "upper_mark_eV": -1.7}, "V 3d": {"electrons_per_atom": 2.9, "centre_eV": -2.36, "lower_mark_eV": -6.2, "upper_mark_eV": 0.0}, "F 2p": {"electrons_per_atom": 5.7, "centre_eV": -4.74, "lower_mark_eV": -6.3, "upper_mark_eV": -3.3}}, "shares_within_0.3_eV_of_the_valence_band_top_percent": {"V 3d": 81, "F 2p": 17, "Ni 3d": 1, "the rest": 2}, "shares_within_0.3_eV_of_the_conduction_band_bottom_percent": {"V 3d": 88, "F 2p": 10, "the rest": 2}, "shares_of_the_highest_filled_state_percent": {"V 3d": 80, "F 2p": 19, "the rest": 1}, "shares_of_the_lowest_empty_state_percent": {"V 3d": 88, "F 2p": 10, "the rest": 2}}, "structure": {"cell": {"a": 7.221, "b": 10.253, "c": 7.434}, "sites": [["Na", "4a", 0, 0, 0], ["Na", "4c", 0.25, 0.25, 0.25], ["Ni", "4d", 0.25, 0.25, 0.75], ["V", "4b", 0, 0, 0.5], ["F", "4e", 0, 0.25, 0.8518], ["F", "8h", 0, 0.0913, 0.2691], ["F", "16j", 0.2014, 0.1167, 0.5608]], "relaxed_in": "r²SCAN+U (U = 2.4 eV on Ni and 1 eV on V)", "starting_structure": "a calculated one from the Materials Project"}, "ground_state": {"method": "r²SCAN+U", "program": "our DFT code", "energy_above_hull_meV_per_atom": 7, "magnetic_order": "ferrimagnetic"}, "notes_on_the_results": {"notes": ["The remaining notes are on the crystal's structure and ground state.", "The electrons with a U may settle in several states, and this is the lowest that a search found in this cell."]}, "run_times": {"this_property": ["Our DFT code, r²SCAN+U single point with density of states (22 atoms, 5×5×5 k-mesh, 10×10×10 k-mesh for the density of states, spin-polarised): 76 s on 16 vCPUs (AMD EPYC)."]}}